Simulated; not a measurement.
{"formula": "K2Pd3As", "space_group": "R-3m", "property": "orbital make-up of the electronic states", "method": {"name": "r²SCAN, with Löwdin's projections of the states", "program": "our DFT code", "known_error": "In our tests on 61 crystals, our DFT code and VASP agreed within 0.05 eV on a centre and 1 point on a share nine times in ten, but another choice of orbitals often changes a share by 10 to 60% of itself, and typically moves a centre by 0.1 eV, or by 0.3 for an early metal's d and 0.7 for a metal's p."}, "notes": ["Our DFT code projects the states on free atoms' orbitals, made orthogonal by Löwdin's method, and our own script averages over energy, so counts and shares are approximate.", "A shell's centre is the mean energy of the middle 80% of its filled states, over all its element's atoms, and its marks are the means around their 10% and 90% points. Its count includes its share of the bonds, so a formally empty shell has one too.", "Energies are from the Fermi level, and states are counted down to −12 eV, or −17 for K 3p, As 4s and As 4p. A shell may have gaps between its marks, so its centre is a mean and needn't be a level. Weight in a distant band can pull a mark far out, and the centre too.", "Densities of states are of both spins, and are converged to about 5%, except beside narrow peaks and in dips. Those at the Fermi level are averaged over about 0.1 eV, so beside a steep edge they take in its tail.", "The empty d shell of K isn't projected on, though those of Ca, Sr and Ba are. So the other atoms' figures take in part of that weight, and can read up to about a fifth higher than they would beside one of those three.", "The rest of the states lies in shells that aren't named, such as most elements' outer s, or in no orbital, as between the atoms. Most metals' empty p shells aren't projected on, so their neighbours' counts and shares take in part of that weight."], "values": {"filled_shells": {"K 3p": {"electrons_per_atom": 6.0, "centre_eV": -14.44, "lower_mark_eV": -14.9, "upper_mark_eV": -14.1}, "Pd 4d": {"electrons_per_atom": 9.5, "centre_eV": -2.44, "lower_mark_eV": -3.9, "upper_mark_eV": -1.4}, "As 4s": {"electrons_per_atom": 1.6, "centre_eV": -11.23, "lower_mark_eV": -11.5, "upper_mark_eV": -8.3}, "As 4p": {"electrons_per_atom": 3.9, "centre_eV": -3.17, "lower_mark_eV": -5.2, "upper_mark_eV": -0.6}}, "states_at_the_fermi_level_per_eV_per_atom": 0.23, "mean_states_per_eV_per_atom_in_ranges_from_the_fermi_level": {"−1.5 to 0 eV": 0.49, "−0.3 to 0 eV": 0.27, "0 to 0.3 eV": 0.21, "0 to 1.5 eV": 0.24}, "shares_at_the_fermi_level_percent": {"Pd 4d": 50, "As 4p": 32, "the rest": 18}, "states_at_the_fermi_level_per_eV_per_atom_of_its_element": {"Pd 4d": 0.23, "As 4s": 0.002, "As 4p": 0.44}}, "structure": {"cell": {"a": 5.774, "c": 12.281}, "sites": [["K", "6c", 0, 0, 0.378], ["Pd", "9d", 0.5, 0, 0.5], ["As", "3a", 0, 0, 0]], "relaxed_in": "r²SCAN", "starting_structure": "a calculated one from the Alexandria database"}, "ground_state": {"method": "r²SCAN", "program": "our DFT code", "energy_above_hull_meV_per_atom": 0, "magnetic_order": "none"}, "notes_on_the_results": {"notes": ["Within 1.5 eV of the Fermi level the density of states, per eV and atom and averaged over about 0.1 eV, is highest (1.57) at the lower end of that range. Within 1.5 eV of the Fermi level it is lowest (0.20) at +0.40 eV."]}, "run_times": {"this_property": ["Our DFT code, r²SCAN single point with density of states (6 atoms, 8×8×8 k-mesh, 14×14×14 k-mesh for the density of states): 17 s on 16 vCPUs (Intel Xeon)."]}}